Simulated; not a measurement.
{"formula": "RbNaMnI4", "space_group": "P2_1/m", "property": "orbital make-up of the electronic states", "method": {"name": "r²SCAN+U+rVV10 (U = 1.7 eV on Mn), with Löwdin's projections of the states", "program": "our DFT code", "known_error": "In our tests on eleven compounds of Cr to Ni, VASP's U, which acts on other orbitals than our DFT code's, gave the d states 1 to 9 points more of the valence edge, in one made the lowest empty state another band's, and moved the d states' centre up by up to 0.4 eV and the anion's p down by up to 0.6 in the five where those were compared, while another choice of orbitals often changes a share by 10 to 60% of itself."}, "notes": ["Our DFT code projects the states on free atoms' orbitals, made orthogonal by Löwdin's method, and our own script averages over energy, so counts and shares are approximate.", "A shell's centre is the mean energy of the middle 80% of its filled states, over all its element's atoms, and its marks are the means around their 10% and 90% points. Its count includes its share of the bonds, so a formally empty shell has one too.", "Energies are from the valence-band top, and states are counted down to −12 eV, or −17 for Rb 4p and I 5p. A shell may have gaps between its marks, so its centre is a mean and needn't be a level. Weight in a distant band can pull a mark far out, and the centre too.", "The U lowers the filled states of the shell that it acts on and raises the empty ones, so these figures depend on its size.", "The shares of the highest filled and the lowest empty state are means over any states that are degenerate with them. Those within 0.3 eV can differ, since a flatter band nearby can outweigh that state.", "The rest of the states lies in shells that aren't named, such as most elements' outer s, or in no orbital, as between the atoms. Most metals' empty p shells aren't projected on, so their neighbours' counts and shares take in part of that weight.", "These states are calculated without spin–orbit coupling, which would split I 5p and Rb 4p.", "The remaining notes are on the crystal's structure and ground state.", "In our tests on five chlorides and bromides, the gap in r²SCAN with a U was up to 1.5 eV too narrow.", "With spin–orbit coupling a gap in r²SCAN+U+rVV10 is usually too narrow, so it needn't be nearer the real one than the gap without.", "r²SCAN+U+rVV10 can choose the wrong magnetic order, or give one to a crystal that really has none."], "caution": "The crystal's structure or ground state is in some doubt; see the notes after the results.", "structure": {"cell": {"a": 7.52, "b": 8.08, "c": 9.642, "beta": 107.21}, "sites": [["Rb", "2e", 0.2195, 0.25, 0.0524], ["Na", "2e", 0.2281, 0.25, 0.5608], ["Mn", "2e", 0.774, 0.25, 0.6758], ["I", "2e", 0.5403, 0.25, 0.4054], ["I", "2e", 0.5907, 0.25, 0.8778], ["I", "4f", 0.0194, 0.5064, 0.7238]], "relaxed_in": "r²SCAN+U+rVV10 (U = 1.7 eV on Mn)", "starting_structure": "a calculated one from the Alexandria database"}, "values": {"filled_shells": {"Rb 4p": {"electrons_per_atom": 6.0, "centre_eV": -10.26, "lower_mark_eV": -10.3, "upper_mark_eV": -10.2}, "Mn 3d": {"electrons_per_atom": 5.3, "centre_eV": -3.6, "lower_mark_eV": -4.0, "upper_mark_eV": -1.3}, "I 5p": {"electrons_per_atom": 5.6, "centre_eV": -1.43, "lower_mark_eV": -2.8, "upper_mark_eV": -0.6}}, "shares_within_0.3_eV_of_the_valence_band_top_percent": {"I 5p": 90, "Mn 3d": 9, "the rest": 1}, "shares_within_0.3_eV_of_the_conduction_band_bottom_percent": {"Mn 3d": 83, "I 5p": 5, "the rest": 12}, "shares_of_the_highest_filled_state_percent": {"I 5p": 90, "Mn 3d": 9, "the rest": 1}, "shares_of_the_lowest_empty_state_percent": {"Mn 3d": 71, "I 5p": 5, "the rest": 24}}, "ground_state": {"method": "r²SCAN+U+rVV10", "program": "our DFT code", "energy_above_hull_meV_per_atom": 34, "magnetic_order": "antiferromagnetic"}, "notes_on_the_results": {"notes": ["The highest energy at which Rb 4p holds most of the states is −10.20 eV, and the next band begins 6.20 eV above that.", "The remaining notes are on the crystal's structure and ground state.", "The ground state's band edges weren't searched for again with spin–orbit coupling, so its gap with that may be too wide."]}, "run_times": {"this_property": ["Our DFT code, r²SCAN+U+rVV10 single point with density of states (28 atoms, 3×3×3 k-mesh, 210-point k-mesh for the density of states, spin-polarised): 9.5 min on 16 vCPUs (Intel Xeon)."]}}